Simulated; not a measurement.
{"formula": "CaGe(BO3)2", "space_group": "R-3", "property": "point defect", "of": {"defect": "Li on Ca's site"}, "method": {"name": "DD-RSH-CAM supercell at one k-point, with the atoms held where r²SCAN left them after a search in PBEsol, and corrected for its size", "program": "VASP 6.6.1, with our DFT code for the band gap and the permittivities, and pydefect 0.10.1 for the correction", "known_error": "Four deep acceptors' levels were 0.4 to 1.2 eV deeper than measured."}, "notes": ["Charges from +1 to −1 were calculated, in a supercell of 110 atoms whose images lie 10.8 Å apart. There, at one mean-value k-point, away from Γ, VASP relaxed eleven defect structures with PBEsol, and then, with r²SCAN, the best at each charge that the defect held. A relaxation stops, often at its first step in the second functional, once it is predicted to gain under 4 meV more in the first or 8 meV in the second, and that gain is counted. One that runs out of steps may have up to 50 meV left. The size correction (after Kumagai and Oba) uses a static permittivity of 7.5 to 9.4 by axis.", "VASP then ran DD-RSH-CAM on four of the defect's structures and on the perfect cell, with the atoms held. Those are the states that were stable in r²SCAN or might become so, and the hybrid hasn't tested any other charge. The valence-band top is the perfect cell's highest level, moved by r²SCAN's step from its k-point to the true top, and the gap of 9.0 eV is DD-RSH-CAM's by our DFT code. DD-RSH-CAM's share of exact exchange falls from 100% at short range to 32% at long range, which is the inverse of the crystal's electronic permittivity, and is half way between at 0.3 Å.", "This Li has no valence electron left to give once the defect's charge is −1, so at +1 the further holes are on the host's atoms. Only the nearest neighbours are listed, so longer bonds may be left out.", "The remaining notes are on the crystal's structure and ground state.", "The gap in r²SCAN is typically 20 to 30% too narrow, by our tests."], "caution": "Some of these results are doubtful; see the notes after them.", "values": {"host_band_gap_eV": 8.97, "stable_charges": [1, 0, -1], "further_charges_may_be_stable": true, "transition_levels": [{"charges": "+1/0", "above_valence_band_eV": 1.15, "below_conduction_band_eV": 7.82}, {"charges": "0/-1", "above_valence_band_eV": 2.67, "below_conduction_band_eV": 6.31}]}, "structure": {"cell": {"a": 4.708, "c": 15.637}, "sites": [["Ca", "3a", 0, 0, 0], ["Ge", "3b", 0, 0, 0.5], ["B", "6c", 0, 0, 0.2335], ["O", "18f", 0.0207, 0.4013, 0.9042]], "relaxed_in": "r²SCAN", "starting_structure": "a calculated one, made by putting other elements into a structure from the Materials Project or the Crystallography Open Database and relaxing it with the learned potential PET-OMat"}, "ground_state": {"method": "r²SCAN", "program": "our DFT code", "energy_above_hull_meV_per_atom": 6, "magnetic_order": "none"}, "notes_on_the_results": {"notes": ["As the Fermi level rises through the gap, the defect's charge goes from +1 to 0, then −1. (+1/0) lies 1.15 eV above the valence-band top and 7.82 eV below the conduction-band bottom. (0/−1) lies 2.67 eV above the valence-band top and 6.31 eV below the conduction-band bottom.", "Counting from the valence-band top, the study from r²SCAN's energies, in HSE06's gap of 6.7 eV, has (0/−1) at 1.66 eV. That puts (0/−1) 5.04 eV below HSE06's conduction-band bottom. That study's energy at a charge of 0 isn't plain r²SCAN's, whose self-interaction tends to spread a carrier. The trapped hole's energy is taken from its orbital, as calculated in the same structure without that carrier.", "At a charge of −1, it has 6 O at 2.31 to 2.36 Å, where Ca had 6 O at 2.37 Å. At a charge of 0, with one unpaired electron and 80% of the atoms' spin on one O, it has 3 O at 1.98 to 2.11 Å, where Ca had 6 O at 2.37 Å (of which 3 O are now 2.62 to 2.84 Å away), and lies 0.5 Å off the site. At a charge of +1, it has 4 O at 2.00 to 2.31 Å, where Ca had 6 O at 2.37 Å (of which 2 O are now 2.70 to 2.79 Å away), and lies 0.5 Å off the site, and one O atom has moved 0.8 Å off its site.", "At a charge of +1, DD-RSH-CAM leaves a force of 1.8 eV/Å, net of any in the perfect cell, on an atom, so that state might gain up to some tenths of an eV by relaxing. With self-interaction taken out, the study in r²SCAN traps a hole 1.66 eV from the valence-band top, at a charge of 0. Methods can differ by half an eV or more on such a carrier, even on one structure.", "No starting structure put a second hole into the first one's distortion, so a state with two may lie lower than any here, which would deepen its level or add one.", "In the study in r²SCAN, the last hole at a charge of +1 is bound hardly more deeply, if at all, than one that traps itself in the perfect crystal, which gains 0.85 eV with its self-interaction avoided. So it may belong or pass to the host, and that charge may not be stable. In our tests on nine oxides of Zn, Cd or main-group metals, DD-RSH-CAM's gap was always wider than the measured one, by 0.7 eV on average. So this gap may be too wide, and levels may lie nearer one edge or both than is given."]}, "run_times": {"this_property": ["Our DFT code, r²SCAN DFPT permittivity and Born charges with their ground state (10 atoms, 100 k-points, further k-points of its own for the field's response): 8 s on 4 vCPUs (AMD EPYC 9R45).", "Our DFT code, RPA@r²SCAN dielectric matrix at one q-point with its ground state (10 atoms, 4 k-points, 898 empty bands, 150 eV screening cutoff): 8 s on 16 vCPUs (AMD EPYC).", "Our DFT code, DD-RSH-CAM single point (10 atoms, 4×4×4 k-mesh): 9 s on 16 vCPUs (AMD EPYC).", "Our DFT code, DD-RSH-CAM's screened stand-in single point with band energies (10 atoms, 4×4×4 k-mesh, bands at 1 k-point): 22 s on 16 vCPUs (AMD EPYC).", "Our DFT code, r²SCAN single point (10 atoms, 100 k-points): 3 s on 4 vCPUs (Intel Xeon 6975P-C).", "Our DFT code, HSE06 single point with band energies (10 atoms, 4×4×4 k-mesh, bands at 1 k-point): 20 s on 16 vCPUs (Intel Xeon).", "Our DFT code, r²SCAN single point with band energies (10 atoms, 196 k-points, bands at 4 k-points): 4 s on 4 vCPUs (AMD EPYC).", "Our DFT code, r²SCAN DFPT Γ-point phonons, permittivity and Born charges with their ground state (10 atoms, 100 k-points, further k-points of its own for the field's response): 17 s on 4 vCPUs (Intel Xeon 6975P-C).", "pydefect, finite-size charge corrections, 16 runs: 2 to 4 s each on 4 vCPUs (AMD EPYC), summing to 46 s.", "Its runs, timed or not, include those on the perfect crystal, and the semilocal search for the defect's structures."]}}